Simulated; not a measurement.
{"formula": "CaSeBr", "space_group": "C2/m", "property": "orbital make-up of the electronic states", "method": {"name": "r²SCAN+rVV10, with Löwdin's projections of the states", "program": "our DFT code", "known_error": "In our tests on 61 crystals, our DFT code and VASP agreed within 0.05 eV on a centre and 1 point on a share nine times in ten, but another choice of orbitals often changes a share by 10 to 60% of itself, and typically moves a centre by 0.1 eV, or by 0.3 for an early metal's d and 0.7 for a metal's p."}, "notes": ["Our DFT code projects the states on free atoms' orbitals, made orthogonal by Löwdin's method, and our own script averages over energy, so counts and shares are approximate.", "A shell's centre is the mean energy of the middle 80% of its filled states, over all its element's atoms, and its marks are the means around their 10% and 90% points. Its count includes its share of the bonds, so a formally empty shell has one too.", "Energies are from the valence-band top, and states are counted down to −17 eV. A shell may have gaps between its marks, so its centre is a mean and needn't be a level. Weight in a distant band can pull a mark far out, and the centre too.", "The shares of the highest filled and the lowest empty state are means over any states that are degenerate with them. Those within 0.3 eV can differ, since a flatter band nearby can outweigh that state.", "The rest of the states lies in shells that aren't named, such as most elements' outer s, or in no orbital, as between the atoms. Most metals' empty p shells aren't projected on, so their neighbours' counts and shares take in part of that weight.", "The empty d shell of Ca is projected on for the shares, and not for the counts.", "The d shell of Ca is wide enough to take in part of the neighbours' states, so its weight in the filled states can be too high.", "These states are calculated without spin–orbit coupling, which would split Br 4p and Se 4p.", "The remaining notes are on the crystal's structure and ground state.", "The gap in r²SCAN+rVV10 is typically 20 to 30% too narrow, by our tests."], "values": {"filled_shells": {"Se 4p": {"electrons_per_atom": 4.7, "centre_eV": -2.34, "lower_mark_eV": -4.5, "upper_mark_eV": -0.6}, "Br 4p": {"electrons_per_atom": 5.7, "centre_eV": -3.16, "lower_mark_eV": -4.3, "upper_mark_eV": -2.2}}, "shares_within_0.3_eV_of_the_valence_band_top_percent": {"Se 4p": 88, "Ca 3d": 10, "Br 4p": 1, "the rest": 1}, "shares_within_0.3_eV_of_the_conduction_band_bottom_percent": {"Se 4p": 88, "Ca 3d": 2, "the rest": 9}, "shares_of_the_highest_filled_state_percent": {"Se 4p": 89, "Ca 3d": 11, "the rest": 1}, "shares_of_the_lowest_empty_state_percent": {"Se 4p": 87, "Ca 3d": 2, "Br 4p": 1, "the rest": 10}}, "structure": {"cell": {"a": 7.079, "b": 13.723, "c": 4.123, "beta": 125.66}, "sites": [["Ca", "4g", 0, 0.1378, 0], ["Se", "4i", 0.2092, 0, 0.7298], ["Br", "4h", 0, 0.2894, 0.5]], "relaxed_in": "r²SCAN+rVV10", "starting_structure": "a calculated one from the Alexandria database"}, "ground_state": {"method": "r²SCAN+rVV10", "program": "our DFT code", "energy_above_hull_meV_per_atom": 31, "magnetic_order": "none"}, "run_times": {"this_property": ["Our DFT code, r²SCAN+rVV10 single point with density of states, 2 runs (6 atoms, 7×7×7 k-mesh, 14×14×14 k-mesh for the density of states): 43 to 46 s each on 16 vCPUs (Intel Xeon).", "Of these, the runs added for the analysis of the shells (methods run: r²SCAN+rVV10) used 12 vCPU-minutes.", "Of these, the runs added for the analysis of the band edges (methods run: r²SCAN+rVV10) used 11 vCPU-minutes.", "A calculation may also rest on runs that weren't added for it."]}}